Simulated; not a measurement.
{"formula": "Ca4YSe5", "space_group": "I4/mmm", "property": "relaxed structure and formation energy", "method": {"name": "r²SCAN+rVV10", "program": "dft", "known_error": "On compounds with a large volume per atom in our tests, it missed measured formation enthalpies by 0.06 eV per atom and volumes by 1.7% on average. Its competing phases and elements may have used one too. Put on one zero, their energies agreed within 0.13 meV per atom in nine of ten, but about one magnetic run in fifty ended in another state."}, "notes": ["A learned potential took the relaxation's first steps, and DFT finished it. No distortion of lower symmetry was looked for, except any that an order of spins or orbitals brings, so the crystal may be unstable against one.", "The hull is built from a list of measured and predicted phases of these elements, in the same method. Most of those were relaxed by a learned potential and then loosely by DFT, which in a few left the potential's cell as it was.", "In our tests the cohesive energies of 22 transition metals missed by 0.4 eV per atom on average, and a compound carries its elements' errors in proportion.", "The states at the Fermi level are averaged over about 0.1 eV.", "A label such as Ca1 counts that element's sites, in the structure's order.", "The formation energy is relative to fcc Ca, hcp Y (ferromagnetic in r²SCAN+rVV10, unlike the real metal; the moments lower that metal by about 40 meV per Y atom) and trigonal Se.", "Our list of phases has no other structure of this formula, so none was compared."], "values": {"formation_energy_eV_per_atom": -2.269, "energy_above_hull_meV_per_atom": 9, "cohesive_energy_eV_per_atom": 4.94, "band_gap_eV": 0.0, "states_at_fermi_level_per_eV_per_atom": 0.16, "unenhanced_sommerfeld_coefficient_mJ_per_K2_per_mol_of_atoms": 0.39, "density_g_per_cm3": 4.25, "volume_Å3_per_atom": 25.15, "magnetic_order": "none", "dimensions_of_bonding": 3, "is_polar": false, "nearest_neighbours_Å": {"Y–Se": 2.89, "Ca–Se": 2.93}, "neighbours": {"Ca1": "6 Se (4 at 2.93, 1 at 2.95 and 1 at 2.98 Å) [CaSe₆ octahedron]", "Ca2": "6 Se (5 at 2.93 and 1 at 2.94 Å) [CaSe₆ octahedron]", "Y": "6 Se (2 at 2.89 and 4 at 2.93 Å) [YSe₆ octahedron]", "Se1": "4 Y at 2.93 Å and 2 Ca at 2.93 Å", "Se2": "1 Y at 2.89 Å and 5 Ca (4 at 2.93 and 1 at 2.98 Å)", "Se3": "6 Ca (4 at 2.93, 1 at 2.94 and 1 at 2.95 Å)"}, "lowest_mixture_of_other_formulas": [{"formula": "CaSe", "space_group": "Fm-3m", "share_of_atoms": 0.7, "formation_energy_eV_per_atom": -2.337, "structure_is_from": "the Materials Project"}, {"formula": "CaY2Se3", "space_group": "P-3m1", "share_of_atoms": 0.3, "formation_energy_eV_per_atom": -2.143, "structure_is_from": "OQMD"}], "energy_above_that_mixture_meV_per_atom": 9}, "structure": {"cell": {"a": 4.138, "c": 29.374}, "sites": [["Ca", "4e", 0, 0, 0.1998], ["Ca", "4e", 0, 0, 0.4003], ["Y", "2a", 0, 0, 0], ["Se", "2b", 0, 0, 0.5], ["Se", "4e", 0, 0, 0.0984], ["Se", "4e", 0, 0, 0.3004]], "relaxed_in": "r²SCAN+rVV10", "before_relaxation": {"source": "a calculated one from the Alexandria database", "space_group": "I4/mmm", "cell": {"a": 4.174, "c": 29.641}, "sites": [["Ca", "4e", 0, 0, 0.1997], ["Ca", "4e", 0, 0, 0.4006], ["Y", "2a", 0, 0, 0], ["Se", "2b", 0, 0, 0.5], ["Se", "4e", 0, 0, 0.0983], ["Se", "4e", 0, 0, 0.3004]]}}, "notes_on_the_results": {"notes": ["Through its 6 Se, Ca1 shares edges with 12 Ca, and corners with 5 Ca (Ca–Se–Ca 180°) and 1 Y. Through its 6 Se, Ca2 shares edges with 8 Ca and 4 Y, and corners with 6 Ca (Ca–Se–Ca 179 to 180°). Through its 6 Se, Y shares edges with 8 Ca and 4 Y, and corners with 2 Ca and 4 Y (Y–Se–Y 180°).", "The relaxed crystal is itself among the listed phases, one from Alexandria.", "No lower state came from starting with parallel or opposed spins."]}, "run_times": {"relaxation_and_ground_state": ["The learned potential PET-MAD, first guess at the structure, which DFT may not use (10 atoms): 11 s on 4 vCPUs (Intel Xeon).", "r²SCAN+rVV10 single point, 10 runs: from 7 s (10 atoms, 144 k-points, spin-polarised, light settings) to 53 s (20 atoms, 100 k-points, spin-polarised, light settings) on 4 vCPUs, summing to 3.0 min.", "r²SCAN+rVV10 relaxation (10 atoms, 243 k-points, 5 steps): 23 s on 4 vCPUs (Intel Xeon 6975P-C).", "r²SCAN+rVV10 single point with band energies (10 atoms, 200 k-points, bands at 106 k-points): 20 s on 4 vCPUs (AMD EPYC 9R45).", "Together these used 16 vCPU-minutes."]}}